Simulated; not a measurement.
{"material": "A free film of tetragonal (P4₂/nmc) Hf0.5Zr0.5O2 with (101) faces, 6 layers of cations thick, at its crystal's own lattice, bare, doped with 1 × (1 Zn for Hf and 1 O vacancy) in the cell", "series": ["A free film of tetragonal (P4₂/nmc) Hf0.5Zr0.5O2 with (101) faces, 6 layers of cations thick, at its crystal's own lattice, bare, doped with 1 × (a dopant's neutral group) in the cell. What changes is the dopant.", "A free film of a compound in the phase tetragonal (P4₂/nmc) with (101) faces, 6 layers of cations thick, at its crystal's own lattice, bare, doped with 1 × (1 Zn for the host's cation and 1 O vacancy) in the cell. What changes is the compound.", "A free film of Hf0.5Zr0.5O2, 6 layers of cations thick, with 4 in each, at its crystal's own lattice, doped with 1 × (1 Zn for Hf and 1 O vacancy) in the cell. What changes is the phase and its face."], "method": "Plane-wave PAW DFT in VASP 6.6.1, with static nuclei and a 600 eV cutoff, on a neutral periodic film of Zr12Hf11ZnO47 with 14 Å of vacuum and a dipole correction. It was cut from the crystal's r²SCAN+rVV10 structure (indexed on a cell of 3.580, 3.580 and 5.181 Å at 90.0°, 90.0° and 90.0°), with a face of 7.159 × 7.243 Å at 60.4°. Hf and Zr fill alternate planes, which cross the film. Energies are on a 1×2 k-mesh that is shifted off Γ. Levels are on a 2×2 one with Γ, which can miss a band's edge, and so are HSE06's energies, as differences from r²SCAN+rVV10's. One-shot HSE06 is HSE06's energy and levels on r²SCAN+rVV10's orbitals, without self-consistency. There is no vibrational energy, substrate or electrode. The cell has 24 cation sites, 4 in each layer, so the dopants aren't dilute. At each depth the learned potential PET-MAD, with an electrostatic term of ours, searched their sites and surroundings, from the undoped film's r²SCAN+rVV10 structure. The dopants stay in the named layers of cations, or for an anion beside them, and anything that only balances their charge may lie about a layer further. The middle is only 2 layers under a face's, so it isn't the bulk. It is both central layers, which dopants may share, so the sign of the vacuum's step there can depend on which the search took. A dopant may also take a Zr's place, and that Zr then takes a nearby Hf's in its layer. r²SCAN+rVV10 relaxed the lowest few, with every atom free and steps from PET-MAD, and the other functionals' values are single points on the lowest that keeps the phase, or failing that the lowest. For the solution energy the undoped film takes up 1 cation of wurtzite ZnO and gives off 1 cation of monoclinic HfO2. By our own mark, a doped film keeps its phase if the bonds of the half of its cations that lie furthest from the dopants are, as vectors, within 0.16 Å of the undoped film's on average.", "known_errors": ["r²SCAN+rVV10's segregation energies, against 4 estimated from annealed surfaces (Y in ZrO2 and Al2O3, Ca in MgO and Mg in Al2O3): 143% off on average (our mark is 50%), and 3 are too large in size; 4 of 4 have the right sign. This missed our marks. Their trends across dopants, and the solution energies, are unchecked.", "The crystals' ionisation energies in HSE06, one-shot or self-consistent, against 9 from photoemission on oxides and GaN: 7% off on average (our mark is 10%), and 3 are too large in size; the changes between them are 71% off (mark 50%), and 24 of 27 go the right way. This missed our marks.", "A search with twice the effort, from another seed, found a lower form, by over 0.05 eV a cell, in 3 of 35 of the dopants' depths that keep their phase. The largest gain was 1.05 eV a cell, or 70% of their mean solution energy.", "In PBEsol, Quantum ESPRESSO's energies for each area differ from VASP's by 1.1% on average, in 82 of our bare films.", "On average over the 306 of our bare Hf0.5Zr0.5O2 films that had both, one-shot HSE06 differs from self-consistent HSE06 by 0.2% in the energy for each area, +0.05 eV (+0.6%) in the ionisation energy and +0.13 eV (+2.4%) in the gap.", "A dopant's own empty level may be further off. One-shot gaps are wider than self-consistent ones by 10% in TiO2, 32% in CeO2, and within 5% of them in our other compounds that had both.", "A doped film often has several nearly tied forms, and which is lowest can change the vacuum's step by 1 eV, or as much as its whole size."], "doubts": ["Some of these results are doubtful; see the notes after them."], "thickness_at_the_crystal's_density_nm": 1.77, "segregation_energy_eV_per_Zn": {"about": "The film's energy with the dopants there, over that with them in its middle.", "in the top layer": {"r²SCAN+rVV10": -1.041, "r²SCAN": -0.993, "PBEsol": -0.965, "LDA": -1.057, "one-shot HSE06": -1.065, "methods_agree_on_the_sign": "yes"}, "in the second layer": {"r²SCAN+rVV10": -1.001, "r²SCAN": -0.985, "PBEsol": -0.952, "LDA": -1.013, "one-shot HSE06": -1.002, "methods_agree_on_the_sign": "yes"}}, "about_the_edges": "Against the vacuum beside each face. The film's own edges are its last filled and first empty levels, wherever in the film they lie.", "the_undoped_film's_own_edges_eV": {"r²SCAN+rVV10": {"top": {"ionisation_energy": 7.13, "electron_affinity": 2.75}, "bottom": {"ionisation_energy": 7.14, "electron_affinity": 2.77}, "gap": 4.37}, "one-shot HSE06": {"top": {"ionisation_energy": 7.87, "electron_affinity": 2.24}, "bottom": {"ionisation_energy": 7.89, "electron_affinity": 2.26}, "gap": 5.63}}, "about_the_sites": "Coordinations are Hoppe's effective ones, with their weighted bond lengths, and charges are Bader's. A vacancy's place is the undoped film's O site that is left over when the others are paired with the doped film's anions. Those often move so that two or more sites share the vacancy, and another of them, a few Å away, could then as well have been given.", "with_the_dopants": {"in the top layer": {"search": "PET-MAD relaxed 580 starts, of which 185 left the phase, and r²SCAN+rVV10 relaxed 5. Of PET-MAD's starts, 8 came from the forms that like dopants or hosts take. The others ended -0.72 (out of the phase), -0.72 (out of the phase), -0.53 (out of the phase) and -0.28 (out of the phase) eV from this one.", "r²SCAN+rVV10_change_in_the_bonds_far_from_them_A": 0.01, "that_change_in_each_layer_from_the_top_A": [0.57, 0.21, 0.04, 0.01, 0.0, 0.0], "solution_energy_eV_per_Zn": {"r²SCAN+rVV10": 0.461, "r²SCAN": 0.379, "PBEsol": 0.449, "LDA": 0.606, "one-shot HSE06": 0.226, "methods_agree_on_the_sign": "yes"}, "change_from_the_undoped_film_in_the_top's_vacuum_over_the_bottom's_eV": {"r²SCAN+rVV10": -0.06, "r²SCAN": -0.06, "PBEsol": -0.07, "LDA": -0.08}, "the_film's_own_edges_eV": {"r²SCAN+rVV10": {"top": {"ionisation_energy": 6.64, "electron_affinity": 2.86}, "bottom": {"ionisation_energy": 6.72, "electron_affinity": 2.95}, "gap": 3.77}, "one-shot HSE06": {"top": {"ionisation_energy": 7.39, "electron_affinity": 2.46}, "bottom": {"ionisation_energy": 7.47, "electron_affinity": 2.54}, "gap": 4.93}}, "r²SCAN+rVV10_sites": [{"what": "Zn", "depth_under_the_top_layer_A": 0.21, "coordination": 3.9, "bond_A": 2.032, "bader_charge_e": 1.36}, {"what": "O vacancy", "depth_under_the_top_layer_A": 0.65, "distances_to_those_before_A": [3.81]}]}, "in the second layer": {"search": "PET-MAD relaxed 602 starts, of which 169 left the phase, and r²SCAN+rVV10 relaxed 4. Of PET-MAD's starts, 12 came from the forms that like dopants or hosts take. The others ended -0.45 (out of the phase), +0.00 and +0.00 eV from this one.", "r²SCAN+rVV10_change_in_the_bonds_far_from_them_A": 0.01, "that_change_in_each_layer_from_the_top_A": [0.51, 0.33, 0.1, 0.02, 0.01, 0.01], "solution_energy_eV_per_Zn": {"r²SCAN+rVV10": 0.502, "r²SCAN": 0.388, "PBEsol": 0.462, "LDA": 0.65, "one-shot HSE06": 0.29, "methods_agree_on_the_sign": "yes"}, "change_from_the_undoped_film_in_the_top's_vacuum_over_the_bottom's_eV": {"r²SCAN+rVV10": -0.91, "r²SCAN": -0.9, "PBEsol": -0.84, "LDA": -0.84}, "the_film's_own_edges_eV": {"r²SCAN+rVV10": {"top": {"ionisation_energy": 6.22, "electron_affinity": 1.84}, "bottom": {"ionisation_energy": 7.15, "electron_affinity": 2.77}, "gap": 4.38}, "one-shot HSE06": {"top": {"ionisation_energy": 6.97, "electron_affinity": 1.39}, "bottom": {"ionisation_energy": 7.89, "electron_affinity": 2.32}, "gap": 5.57}}, "r²SCAN+rVV10_sites": [{"what": "Zn", "depth_under_the_top_layer_A": 2.85, "coordination": 5.7, "bond_A": 2.15, "bader_charge_e": 1.4}, {"what": "O vacancy", "depth_under_the_top_layer_A": 0.62, "distances_to_those_before_A": [4.21]}]}, "in the middle": {"search": "PET-MAD relaxed 503 starts, of which 454 left the phase, and r²SCAN+rVV10 relaxed 4. Of PET-MAD's starts, 10 came from the forms that like dopants or hosts take. None kept it in PET-MAD's first search, so one of DFT's starts had the dopants simply put in the undoped film. The others ended -0.89 (out of the phase), -0.89 (out of the phase) and +0.00 eV from this one.", "r²SCAN+rVV10_change_in_the_bonds_far_from_them_A": 0.11, "that_change_in_each_layer_from_the_top_A": [0.37, 0.52, 0.36, 0.11, 0.02, 0.02], "solution_energy_eV_per_Zn": {"r²SCAN+rVV10": 1.503, "r²SCAN": 1.373, "PBEsol": 1.414, "LDA": 1.663, "one-shot HSE06": 1.291, "methods_agree_on_the_sign": "yes"}, "change_from_the_undoped_film_in_the_top's_vacuum_over_the_bottom's_eV": {"r²SCAN+rVV10": -0.23, "r²SCAN": -0.23, "PBEsol": -0.2, "LDA": -0.21}, "the_film's_own_edges_eV": {"r²SCAN+rVV10": {"top": {"ionisation_energy": 6.91, "electron_affinity": 2.55}, "bottom": {"ionisation_energy": 7.15, "electron_affinity": 2.8}, "gap": 4.36}, "one-shot HSE06": {"top": {"ionisation_energy": 7.65, "electron_affinity": 2.08}, "bottom": {"ionisation_energy": 7.9, "electron_affinity": 2.33}, "gap": 5.57}}, "r²SCAN+rVV10_sites": [{"what": "Zn", "depth_under_the_top_layer_A": 5.76, "coordination": 5.3, "bond_A": 2.149, "bader_charge_e": 1.39}, {"what": "O vacancy", "depth_under_the_top_layer_A": 3.48, "distances_to_those_before_A": [4.21]}]}}, "r²SCAN+rVV10_structure_with_the_dopants_in_the_top_layer": {"cell_A": [[7.159, 0.0, 0.0], [3.58, 6.297, 0.0], [0.0, 0.0, 30.5]], "fractional_positions": {"O": "0.6204 0.2631 0.7700; 0.1532 0.7932 0.7575; 0.1652 0.1701 0.7573; 0.5751 0.7794 0.7570; 0.7747 0.9493 0.7153; 0.7888 0.4069 0.7114; 0.3136 0.4060 0.7107; 0.4281 0.6537 0.6743; 0.9903 0.0559 0.6690; 0.4527 0.0575 0.6680; 0.9417 0.6150 0.6678; 0.6050 0.2884 0.6289; 0.1052 0.2846 0.6220; 0.1379 0.7296 0.6139; 0.6320 0.7304 0.6133; 0.7726 0.9573 0.5759; 0.2735 0.9512 0.5719; 0.3058 0.3904 0.5665; 0.8007 0.3906 0.5665; 0.9401 0.6171 0.5275; 0.4399 0.6172 0.5263; 0.4767 0.0513 0.5170; 0.9712 0.0514 0.5169; 0.1101 0.2791 0.4783; 0.6101 0.2778 0.4782; 0.6425 0.7141 0.4695; 0.1408 0.7142 0.4695; 0.2779 0.9420 0.4308; 0.7780 0.9417 0.4304; 0.8109 0.3764 0.4206; 0.3108 0.3767 0.4206; 0.4487 0.6008 0.3816; 0.9486 0.6005 0.3815; 0.4773 0.0430 0.3734; 0.9775 0.0430 0.3733; 0.6156 0.2667 0.3329; 0.1155 0.2671 0.3329; 0.1454 0.7065 0.3248; 0.6458 0.7066 0.3248; 0.2850 0.9272 0.2869; 0.7850 0.9275 0.2868; 0.8139 0.3699 0.2789; 0.3142 0.3700 0.2789; 0.9521 0.5938 0.2362; 0.4521 0.5938 0.2362; 0.4787 0.0390 0.2300; 0.9792 0.0390 0.2300", "Zr": "0.4504 0.5819 0.7410; 0.4581 0.1090 0.7406; 0.7882 0.9258 0.6455; 0.2866 0.9268 0.6384; 0.6228 0.2510 0.5464; 0.1191 0.2589 0.5463; 0.4601 0.5769 0.4501; 0.9603 0.5770 0.4495; 0.2979 0.9021 0.3543; 0.7976 0.9026 0.3542; 0.1366 0.2254 0.2598; 0.6365 0.2257 0.2598", "Hf": "0.9348 0.1007 0.7395; 0.2757 0.4318 0.6452; 0.7850 0.4343 0.6444; 0.1213 0.7546 0.5459; 0.6209 0.7542 0.5455; 0.9583 0.0802 0.4495; 0.4589 0.0805 0.4494; 0.7952 0.4074 0.3523; 0.2954 0.4074 0.3523; 0.1291 0.7398 0.2571; 0.6291 0.7397 0.2571", "Zn": "0.8694 0.6373 0.7311"}}, "notes_on_the_results": {"doubts": ["The film with the dopants in the top layer is only metastable. Another, in which the bonds far from them change by 0.48 Å, lies 0.72 eV a cell lower in r²SCAN+rVV10. No barrier towards the lower film was calculated, so this one may only rest on a shoulder on the way there.", "The film with the dopants in the second layer is only metastable. Another, in which the bonds far from them change by 0.49 Å, lies 0.45 eV a cell lower in r²SCAN+rVV10. No barrier towards the lower film was calculated, so this one may only rest on a shoulder on the way there.", "The film with the dopants in the middle is only metastable. Another, in which the bonds far from them change by 0.54 Å, lies 0.89 eV a cell lower in r²SCAN+rVV10. No barrier towards the lower film was calculated, so this one may only rest on a shoulder on the way there.", "With the dopants in the middle, the bonds of a face's layer change by 0.37 Å, though the film passes our mark, so the values that count from it include that rearrangement.", "The undoped film may have such a lower form too, whether or not its own record has found one, so this doesn't show that the dopants cause it."]}, "run_times": ["a crystal's r²SCAN+rVV10 relaxation in VASP, with steps from PET-MAD, 2 runs (12 atoms): 246 to 473 s each on 16 vCPUs (AMD EPYC).", "a search of the faces with the learned potential PET-MAD, 2 runs (72 atoms): 333 to 535 s each on 16 vCPUs (AMD EPYC).", "a film's r²SCAN+rVV10 relaxation in VASP, with steps from PET-MAD, 34 runs (71 to 72 atoms): 868 to 3,011 s each on 16 vCPUs (AMD EPYC, Intel Xeon).", "a search of the dopants' sites with the learned potential PET-MAD, 12 runs (71 atoms): 279 to 692 s each on 32 vCPUs (AMD EPYC, Intel Xeon).", "a search of the dopants' sites with the learned potential PET-MAD, 6 runs (71 atoms): 25 to 214 s each on 8 vCPUs (AMD EPYC, Intel Xeon).", "a film's single points in VASP, in r²SCAN+rVV10, r²SCAN, PBEsol and the LDA, with Bader's charges by critic2, 4 runs (71 to 72 atoms): 1,390 to 1,933 s each on 16 vCPUs (AMD EPYC).", "a film's one-shot HSE06 single point in VASP, after one in r²SCAN+rVV10, 4 runs (71 to 72 atoms): 1,245 to 1,492 s each on 32 vCPUs (AMD EPYC, Intel Xeon).", "a crystal's single points in VASP, in r²SCAN+rVV10, r²SCAN, PBEsol and the LDA, with Bader's charges by critic2, 2 runs (4 to 12 atoms): 147 to 261 s each on 8 vCPUs (AMD EPYC).", "a crystal's one-shot HSE06 single point in VASP, after one in r²SCAN+rVV10, 3 runs (4 to 12 atoms): 64 to 313 s each on 8 vCPUs (AMD EPYC).", "a crystal's r²SCAN+rVV10 relaxation in VASP, with steps from PET-MAD (4 atoms): 177 s on 8 vCPUs (AMD EPYC).", "a crystal's single points in VASP, in r²SCAN+rVV10, r²SCAN, PBEsol and the LDA, with Bader's charges by critic2 (12 atoms): 176 s on 16 vCPUs (AMD EPYC)."]}